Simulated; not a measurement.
{"formula": "Cs2RbCr2Cl7", "space_group": "I4/mmm", "property": "orbital make-up of the electronic states", "method": {"name": "r²SCAN+U+rVV10 (U = 1 eV on Cr), with Löwdin's projections of the states", "program": "our DFT code", "known_error": "In our tests on eleven compounds of Cr to Ni, VASP's U, which acts on other orbitals than our DFT code's, gave the d states 1 to 9 points more of the valence edge, in one made the lowest empty state another band's, and moved the d states' centre up by up to 0.4 eV and the anion's p down by up to 0.6 in the five where those were compared, while another choice of orbitals often changes a share by 10 to 60% of itself."}, "notes": ["Our DFT code projects the states on free atoms' orbitals, made orthogonal by Löwdin's method, and our own script averages over energy, so counts and shares are approximate.", "A shell's centre is the mean energy of the middle 80% of its filled states, over all its element's atoms, and its marks are the means around their 10% and 90% points. Its count includes its share of the bonds, so a formally empty shell has one too.", "Energies are from the Fermi level, and states are counted down to −17 eV. A shell may have gaps between its marks, so its centre is a mean and needn't be a level. Weight in a distant band can pull a mark far out, and the centre too.", "The U lowers the filled states of the shell that it acts on and raises the empty ones, so these figures depend on its size.", "Densities of states are of both spins, and are converged to about 5%, except beside narrow peaks and in dips. Those at the Fermi level are averaged over about 0.1 eV, so beside a steep edge they take in its tail.", "The empty d shells of Cs and Rb aren't projected on, though those of Ca, Sr and Ba are. So the other atoms' figures take in part of that weight, and can read up to about a fifth higher than they would beside one of those three.", "The rest of the states lies in shells that aren't named, such as most elements' outer s, or in no orbital, as between the atoms. Most metals' empty p shells aren't projected on, so their neighbours' counts and shares take in part of that weight.", "These states are calculated without spin–orbit coupling, which would split Cs 5p and Rb 4p.", "The remaining notes are on the crystal's structure and ground state.", "r²SCAN+U+rVV10 can choose the wrong magnetic order, or give one to a crystal that really has none."], "caution": "The crystal's structure or ground state is in some doubt; see the notes after the results.", "values": {"filled_shells": {"Cs 5p": {"electrons_per_atom": 6.0, "centre_eV": -8.78, "lower_mark_eV": -8.9, "upper_mark_eV": -8.3}, "Rb 4p": {"electrons_per_atom": 6.0, "centre_eV": -11.19, "lower_mark_eV": -11.2, "upper_mark_eV": -11.2}, "Cr 3d": {"electrons_per_atom": 4.6, "centre_eV": -2.55, "lower_mark_eV": -5.3, "upper_mark_eV": -0.6}, "Cl 3p": {"electrons_per_atom": 5.6, "centre_eV": -4.17, "lower_mark_eV": -5.7, "upper_mark_eV": -3.0}}, "states_at_the_fermi_level_per_eV_per_atom": 0.21, "mean_states_per_eV_per_atom_in_ranges_from_the_fermi_level": {"−1.5 to 0 eV": 0.11, "−0.3 to 0 eV": 0.18, "0 to 0.3 eV": 0.17, "0 to 1.5 eV": 0.11}, "shares_at_the_fermi_level_percent": {"Cr 3d": 72, "Cl 3p": 19, "the rest": 9}, "states_at_the_fermi_level_per_eV_per_atom_of_its_element": {"Cr 3d": 0.91, "Cl 3p": 0.07}}, "structure": {"cell": {"a": 5.015, "c": 26.448}, "sites": [["Cs", "4e", 0, 0, 0.1823], ["Rb", "2a", 0, 0, 0], ["Cr", "4e", 0, 0, 0.4068], ["Cl", "2b", 0, 0, 0.5], ["Cl", "4e", 0, 0, 0.3134], ["Cl", "8g", 0, 0.5, 0.0907]], "relaxed_in": "r²SCAN+U+rVV10 (U = 1 eV on Cr)", "starting_structure": "a calculated one from the Alexandria database"}, "ground_state": {"method": "r²SCAN+U+rVV10", "program": "our DFT code", "energy_above_hull_meV_per_atom": 20, "magnetic_order": "ferromagnetic", "kind_of_order_is_decided_in_this_method": false}, "repeats": [{"of": "the analysis of the shells", "report": ["Our own script projected VASP's r²SCAN+U+rVV10 states of our DFT code's structure on free atoms' orbitals, made orthogonal by Löwdin's method, so counts and shares are approximate.", "VASP can't search for the lowest filling of the d orbitals, so it was started from the one that our DFT code found, and kept that.", "Filled states per atom, of the shells that this analysis covers, with their centre, and in brackets their mean energies around the 10% and the 90% mark: Cs 5p, 6.0 electrons at −8.94 eV (−9.06 to −8.45); Rb 4p, 6.0 electrons at −11.37 eV (−11.40 to −11.32); Cr 3d, 4.6 electrons at −2.48 eV (−5.40 to −0.59); Cl 3p, 5.6 electrons at −4.34 eV (−5.84 to −3.26).", "Energies are from the Fermi level, and states are counted down to −17 eV. A shell may have gaps between its marks, and a little weight in a distant band can pull either one far out.", "VASP's U acts on other orbitals than our DFT code's. In our tests on eleven crystals it gave the metal's d states 1 to 9 percentage points more of the valence edge, and in one the lowest empty state was another band's. It put the d states' centre up to 0.4 eV higher in the five where that was compared, and in two of those the anion's p centre 0.3 to 0.6 eV lower."]}, {"of": "the analysis of the Fermi level", "report": ["Our own script projected VASP's r²SCAN+U+rVV10 states of our DFT code's structure on free atoms' orbitals, made orthogonal by Löwdin's method, so counts and shares are approximate.", "VASP can't search for the lowest filling of the d orbitals, so it was started from the one that our DFT code found, and kept that.", "States at the Fermi level, per eV and per atom of each element: Cr 3d 0.944 and Cl 3p 0.066. So the states there are 73% Cr 3d, 18% Cl 3p and 9% in other orbitals.", "All the states, of both spins, per eV and atom: 0.214 at the Fermi level. Below it they average 0.185 over 0.3 eV and 0.111 over 1.5 eV, and above it 0.171 and 0.111.", "Within 1.5 eV of the Fermi level, and averaged over about 0.1 eV, that density is highest (0.21) at the Fermi level, and stays above half of that from −0.93 to +0.47 eV. It is lowest (0.000) at the upper end of that range.", "The empty d shells of Cs and Rb aren't projected on, though those of Ca, Sr and Ba are. So the other atoms' figures take in part of that weight, and can read up to about a fifth higher than they would beside one of those three.", "VASP's U acts on other orbitals than our DFT code's. In our tests on eleven crystals it gave the metal's d states 1 to 9 percentage points more of the valence edge, and in one the lowest empty state was another band's. It put the d states' centre up to 0.4 eV higher in the five where that was compared, and in two of those the anion's p centre 0.3 to 0.6 eV lower."]}], "notes_on_the_results": {"notes": ["Within 1.5 eV of the Fermi level the density of states, per eV and atom and averaged over about 0.1 eV, is highest (0.21) at the Fermi level. It stays above half of that from −0.93 to +0.47 eV. Within 1.5 eV of the Fermi level it is lowest (0.000) at the upper end of that range.", "The remaining notes are on the crystal's structure and ground state.", "The magnetic order is undecided, since the lowest states are too close to rank with confidence.", "The Cr ions lie on a symmetry axis and, by a rough count from the net moment, may have their d level partly filled, and no run started from a Jahn–Teller distortion that alternates from ion to ion. So r²SCAN+U+rVV10 could have missed a gap that needs such a distortion, or an order of the orbitals or charges.", "The electrons with a U may settle in several states, and this is the lowest that a search found in this cell.", "The crystal comes out as a metal with its U, which suits insulators: a U favours moments, and an order of charges or orbitals that would open a gap can be missed."]}, "run_times": {"this_property": ["Our DFT code, r²SCAN+U+rVV10 single point with density of states (12 atoms, 7×7×7 k-mesh, 13×13×13 k-mesh for the density of states, spin-polarised): 57 s on 16 vCPUs (AMD EPYC)."]}}